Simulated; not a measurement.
{"material": "amorphous SiO₂/largely crystalline HfO₂ with an oxide layer of 75% Al and 25% Ag", "family": "dipole layers between amorphous silica and largely crystalline hafnia", "design": {"dopant": "Al", "codopant": "Ag", "share": 25}, "added_cations_1e14_per_cm2": {"Ag": 1.81, "Al": 5.44}, "method": "Learned potentials made this structure. NEP89 quenched the two films, and PET-MAD relaxed them, and then, with every mass set to 25 u, melted the middle of the stack at 5000 K, held it at 3200 K for 4.5 ps, cooled it to 1400 K in 9 ps and then to 100 K, and relaxed it. r²SCAN at 500 eV (PAW, Γ point, dipole correction) then relaxed it for up to 12 steps, towards 0.12 eV/Å. Atoms tagged 0 stayed where the potentials put them, and those tagged 2 moved as one body. The undoped stacks' and crystalline oxides' values were calculated beforehand in the DFT code, with the same PAW files. A threshold shift is the vacuum step of a blank, which is the same stack with a layer of HfO₂, less this stack's.", "check_against_measurements": "This method missed its check: for six elements, differences between mean shifts were 0.32 V off, where 0.25 was allowed and predicting no change gives 0.44. That supports a large change's direction, and not its size. The other quantities are unchecked. No measured shift was compared for Ag. Measured with Al alone, in other stacks: +40 mV for each 10¹⁴/cm² (Suarez-Segovia et al., IEEE Electron Device Letters), and +0.12 V for 0.56 nm of its oxide (Zheng et al., IEEE Transactions on Electron Devices, 2022).", "limits": "There is no silicon channel, gate metal or fixed charge, and the layer was put at the interface by hand. The potentials have no explicit long-range electrostatics. PET-MAD's energies favour large dipoles more than r²SCAN's do, so it probably exaggerates differences between layers. The slab's free faces can set its gap. The melt's height is fixed by an assumed volume for each oxide, which the added thickness mostly repeats.", "note": "This is one small glass. Its step scatters from glass to glass by 0.6 to 1.2 V, depending on the layer, so only the mean of many is a prediction. A state's shares are as the DFT code divides it among the atoms, and another division would give other shares.", "zero_of_the_shifts": "The blank only adds HfO₂ to HfO₂, which should shift nothing, yet its vacuum step lies 0.26 ± 0.05 V from that of the stack with no layer, for an unknown cause. So the zero of these shifts is unsure by about that much, and those from the blank were mostly more negative than the measured ones.", "threshold_shift_of_all_cells_V": {"mean": -0.353, "standard_error": 0.078, "cells": 125, "mean_from_the_stack_with_no_layer": -0.095}, "r2SCAN": {"vacuum_step_hafnia_less_silica_eV": -1.772, "slab_gap_eV": 3.278, "highest_filled_state_shares": {"O": 0.45, "Si": 0.02, "Hf": 0.01, "Al": 0.0, "Ag": 0.52}, "lowest_empty_state_shares": {"O": 0.43, "Si": 0.0, "Hf": 0.47, "Al": 0.01, "Ag": 0.09}, "threshold_shift_V": 0.976, "largest_force_left_eV_per_angstrom": 0.115, "dopants": {"Ag": {"effective_coordination_number": 3.46, "oxygen_bond_angstrom": 2.335, "share_of_its_oxygens_on_Si": 0.43, "share_of_its_oxygens_on_Hf": 0.43}, "Al": {"effective_coordination_number": 4.07, "oxygen_bond_angstrom": 1.791, "share_of_its_oxygens_on_Si": 0.11, "share_of_its_oxygens_on_Hf": 0.72}}, "Si_O_Si_bridges": 46, "oxygens_on_one_Si": 4, "O_O_bonds": 0}, "structure_from_the_learned_potentials": {"cell_angstrom": [10.5, 10.5, 28.0], "elements": "O Si O O Si O O O Si O O O Si Si O O Si O O Si Si Si O O O O O O O Si Si O O Si O Si Si O Si O O O O O O O Si O O Si O Si O Si O Si O O O Si O O O Si O O Si Si O O O O O O Hf O O Hf O Hf O Hf O O Hf O O O O O O Hf O O Hf Hf O O Hf O Hf O O O O O O Hf Hf Hf O Hf O Hf Hf O Hf O O O O Hf O O O Hf Hf O O Hf O O O Hf O O Hf O O O Hf O O O Al O O O O Ag Al O O Al O O Ag Al O O Al Al", "tags": "111010011110011110000000011011011100110100001000111110100110100100001011222122221211212122112121111122112111112221121122112212211222121112221221111111111111111111", "positions_angstrom": [[8.625, 8.51, 12.386], [8.773, 9.873, 11.519], [5.993, 6.198, 8.815], [5.727, 4.44, 7.088], [3.083, 7.656, 11.083], [9.86, 3.636, 5.689], [4.069, 10.345, 7.427], [7.441, 7.849, 10.122], [0.55, 1.388, 11.742], [6.857, 3.902, 9.457], [3.189, 6.582, 12.289], [3.89, 1.062, 5.085], [5.192, 7.603, 5.873], [6.152, 0.942, 10.754], [0.18, 5.108, 12.498], [3.251, 5.671, 8.773], [1.695, 6.096, 9.036], [2.062, 2.992, 5.438], [9.553, 6.292, 5.847], [6.739, 4.906, 8.246], [4.602, 10.347, 5.882], [10.162, 10.208, 6.315], [0.714, 2.523, 7.625], [4.682, 3.587, 5.001], [3.867, 2.398, 7.343], [7.116, 6.382, 12.408], [2.082, 0.946, 12.003], [0.279, 1.008, 5.517], [8.794, 2.135, 8.886], [8.451, 8.612, 9.111], [3.622, 2.554, 5.724], [9.164, 3.856, 10.793], [4.785, 0.764, 11.61], [8.089, 7.239, 11.489], [6.201, 0.14, 6.05], [4.479, 6.776, 8.716], [10.207, 3.88, 13.482], [0.466, 1.594, 10.122], [4.22, 1.172, 8.369], [3.169, 0.86, 9.593], [7.399, 4.626, 5.113], [4.439, 8.884, 5.175], [8.222, 4.952, 7.56], [5.248, 6.187, 5.078], [5.67, 1.177, 9.181], [1.017, 6.368, 7.554], [5.783, 4.693, 5.496], [9.318, 7.638, 8.182], [3.215, 6.822, 15.374], [10.185, 5.111, 10.972], [7.353, 7.033, 15.352], [3.275, 0.291, 11.144], [9.816, 0.402, 12.184], [8.778, 4.847, 6.013], [7.222, 10.314, 11.196], [7.301, 9.563, 6.552], [8.658, 9.953, 5.774], [0.804, 4.971, 9.806], [1.784, 7.334, 10.104], [10.303, 7.266, 6.938], [7.116, 2.223, 11.138], [10.142, 0.188, 7.869], [4.367, 7.405, 7.243], [8.054, 3.005, 10.032], [7.586, 9.566, 8.155], [0.325, 8.695, 6.284], [10.347, 1.604, 8.636], [0.586, 2.57, 6.009], [9.332, 6.452, 10.819], [6.732, 8.081, 6.15], [9.414, 9.493, 10.074], [4.348, 7.671, 10.033], [8.741, 9.5, 20.985], [5.242, 6.777, 21.184], [1.742, 8.251, 22.57], [7.084, 0.192, 19.349], [3.484, 1.855, 22.994], [10.488, 0.415, 21.464], [5.235, 4.248, 20.987], [10.488, 5.664, 21.471], [3.731, 2.82, 19.081], [5.244, 8.25, 22.574], [5.44, 5.253, 14.294], [0.417, 2.633, 12.719], [6.99, 0.413, 21.471], [10.488, 8.066, 19.333], [6.987, 1.853, 22.999], [3.369, 0.148, 19.238], [10.492, 9.546, 22.937], [1.74, 6.776, 21.182], [5.027, 7.802, 13.882], [8.568, 4.165, 18.937], [1.738, 1.527, 21.178], [10.412, 0.187, 19.243], [8.736, 3.0, 22.575], [1.732, 9.18, 18.891], [0.8, 1.566, 15.533], [6.867, 8.25, 18.66], [7.248, 6.802, 17.23], [3.563, 5.499, 19.323], [1.736, 2.999, 22.571], [6.995, 9.546, 22.947], [1.143, 2.69, 17.933], [5.934, 3.199, 16.746], [3.491, 7.107, 22.994], [1.5, 10.343, 17.249], [5.436, 5.744, 17.157], [5.249, 4.226, 18.707], [7.057, 1.515, 17.762], [3.409, 6.671, 17.407], [10.488, 1.852, 22.995], [3.489, 5.664, 21.469], [8.74, 6.777, 21.183], [10.405, 1.193, 17.342], [2.03, 4.127, 18.914], [8.738, 1.53, 21.182], [10.485, 6.663, 17.848], [6.981, 5.454, 19.272], [3.494, 9.549, 22.945], [10.493, 7.104, 22.998], [8.578, 0.165, 17.24], [8.732, 9.309, 18.842], [5.247, 9.497, 20.989], [5.24, 1.526, 21.185], [9.022, 7.962, 17.321], [8.742, 8.25, 22.572], [6.989, 5.662, 21.472], [8.916, 2.632, 17.681], [1.445, 5.26, 17.265], [3.489, 0.413, 21.468], [6.979, 4.295, 22.948], [1.746, 9.498, 20.984], [3.05, 9.791, 14.846], [5.236, 3.001, 22.573], [5.26, 0.553, 17.587], [4.685, 8.368, 16.873], [5.128, 9.31, 18.73], [8.73, 4.249, 20.99], [6.993, 7.103, 22.999], [1.736, 4.248, 20.988], [1.905, 3.506, 15.902], [10.481, 4.295, 22.944], [3.484, 4.298, 22.945], [3.575, 4.339, 17.137], [2.209, 0.456, 15.708], [0.375, 4.195, 14.917], [8.64, 3.67, 13.652], [8.785, 5.429, 17.37], [6.844, 2.927, 19.16], [7.909, 3.891, 15.613], [4.051, 8.453, 15.153], [3.518, 8.095, 19.059], [10.484, 5.163, 19.356], [3.728, 5.98, 13.867], [1.644, 7.738, 17.421], [3.188, 1.794, 16.366], [6.632, 3.953, 12.668], [6.4, 6.768, 13.959], [3.039, 9.226, 11.46], [3.291, 4.251, 14.628], [3.736, 1.418, 18.001], [4.836, 4.354, 15.782]]}, "structure_after_r2SCAN": {"cell_angstrom": [10.5, 10.5, 28.0], "elements": "O Si O O Si O O O Si O O O Si Si O O Si O O Si Si Si O O O O O O O Si Si O O Si O Si Si O Si O O O O O O O Si O O Si O Si O Si O Si O O O Si O O O Si O O Si Si O O O O O O Hf O O Hf O Hf O Hf O O Hf O O O O O O Hf O O Hf Hf O O Hf O Hf O O O O O O Hf Hf Hf O Hf O Hf Hf O Hf O O O O Hf O O O Hf Hf O O Hf O O O Hf O O Hf O O O Hf O O O Al O O O O Ag Al O O Al O O Ag Al O O Al Al", "tags": "111010011110011110000000011011011100110100001000111110100110100100001011222122221211212122112121111122112111112221121122112212211222121112221221111111111111111111", "positions_angstrom": [[8.66, 8.568, 12.368], [8.79, 9.933, 11.497], [5.99, 6.191, 8.836], [5.727, 4.44, 7.088], [3.058, 7.763, 11.004], [9.86, 3.636, 5.689], [4.069, 10.345, 7.427], [7.444, 7.896, 10.115], [0.55, 1.478, 11.74], [6.842, 3.886, 9.441], [3.159, 6.719, 12.225], [3.89, 1.062, 5.085], [5.192, 7.603, 5.873], [6.157, 0.98, 10.75], [0.203, 5.184, 12.417], [3.258, 5.677, 8.795], [1.704, 6.122, 9.018], [2.062, 2.992, 5.438], [9.553, 6.292, 5.847], [6.739, 4.906, 8.246], [4.602, 10.347, 5.882], [10.162, 10.208, 6.315], [0.714, 2.523, 7.625], [4.682, 3.587, 5.001], [3.867, 2.398, 7.343], [7.134, 6.471, 12.395], [2.092, 1.062, 12.01], [0.279, 1.008, 5.517], [8.791, 2.122, 8.9], [8.468, 8.633, 9.102], [3.622, 2.554, 5.724], [9.15, 3.91, 10.75], [4.786, 0.812, 11.608], [8.12, 7.302, 11.465], [6.201, 0.14, 6.05], [4.479, 6.776, 8.716], [10.199, 4.007, 13.433], [0.479, 1.642, 10.117], [4.22, 1.172, 8.369], [3.16, 0.923, 9.586], [7.399, 4.626, 5.113], [4.439, 8.884, 5.175], [8.222, 4.952, 7.56], [5.248, 6.187, 5.078], [5.671, 1.185, 9.179], [1.017, 6.368, 7.554], [5.783, 4.693, 5.496], [9.318, 7.638, 8.182], [3.23, 7.171, 15.278], [10.176, 5.157, 10.908], [7.352, 7.379, 15.246], [3.264, 0.383, 11.136], [9.821, 0.475, 12.164], [8.778, 4.847, 6.013], [7.237, 10.358, 11.179], [7.301, 9.563, 6.552], [8.658, 9.953, 5.774], [0.817, 4.997, 9.777], [1.772, 7.401, 10.03], [10.303, 7.266, 6.938], [7.118, 2.261, 11.155], [10.142, 0.188, 7.869], [4.367, 7.405, 7.243], [8.05, 3.015, 10.027], [7.586, 9.566, 8.155], [0.325, 8.695, 6.284], [10.347, 1.604, 8.636], [0.586, 2.57, 6.009], [9.34, 6.508, 10.773], [6.732, 8.081, 6.15], [9.429, 9.526, 10.06], [4.336, 7.744, 9.982], [8.74, 9.929, 20.867], [5.24, 7.206, 21.066], [1.741, 8.681, 22.452], [7.117, 0.62, 19.245], [3.482, 2.285, 22.876], [10.487, 0.844, 21.346], [5.233, 4.677, 20.87], [10.487, 6.093, 21.353], [3.736, 3.21, 18.997], [5.242, 8.68, 22.457], [5.444, 5.547, 14.254], [0.397, 2.724, 12.716], [6.988, 0.842, 21.353], [10.474, 8.461, 19.212], [6.986, 2.282, 22.881], [3.353, 0.55, 19.125], [10.49, 9.976, 22.819], [1.738, 7.206, 21.064], [5.029, 8.076, 13.749], [8.564, 4.577, 18.822], [1.737, 1.957, 21.06], [10.422, 0.586, 19.124], [8.734, 3.429, 22.457], [1.72, 9.567, 18.78], [0.824, 1.907, 15.43], [6.858, 8.669, 18.56], [7.225, 7.21, 17.125], [3.551, 5.903, 19.214], [1.734, 3.428, 22.453], [6.993, 9.976, 22.829], [1.154, 3.057, 17.846], [5.916, 3.559, 16.67], [3.49, 7.536, 22.876], [1.496, 10.696, 17.128], [5.431, 6.106, 17.058], [5.249, 4.619, 18.623], [7.07, 1.92, 17.662], [3.396, 7.053, 17.305], [10.487, 2.281, 22.877], [3.488, 6.093, 21.351], [8.739, 7.207, 21.065], [10.412, 1.57, 17.223], [2.025, 4.519, 18.804], [8.737, 1.959, 21.064], [10.47, 7.061, 17.722], [6.979, 5.875, 19.162], [3.492, 9.978, 22.828], [10.491, 7.534, 22.88], [8.584, 0.559, 17.122], [8.726, 9.717, 18.723], [5.245, 9.927, 20.871], [5.238, 1.955, 21.067], [8.997, 8.354, 17.218], [8.741, 8.68, 22.454], [6.987, 6.092, 21.354], [8.942, 3.018, 17.618], [1.436, 5.632, 17.15], [3.487, 0.843, 21.35], [6.978, 4.724, 22.831], [1.744, 9.928, 20.866], [3.101, 10.144, 14.752], [5.234, 3.43, 22.456], [5.268, 0.955, 17.509], [4.713, 8.736, 16.749], [5.116, 9.7, 18.606], [8.729, 4.679, 20.873], [6.992, 7.532, 22.882], [1.735, 4.677, 20.87], [1.903, 3.85, 15.822], [10.48, 4.724, 22.827], [3.483, 4.728, 22.828], [3.561, 4.706, 17.064], [2.238, 0.8, 15.604], [0.344, 4.46, 14.846], [8.63, 3.8, 13.591], [8.752, 5.814, 17.24], [6.853, 3.341, 19.061], [7.874, 4.185, 15.508], [4.085, 8.788, 15.022], [3.519, 8.494, 18.942], [10.474, 5.584, 19.239], [3.74, 6.265, 13.804], [1.638, 8.113, 17.321], [3.196, 2.151, 16.275], [6.601, 4.122, 12.592], [6.4, 7.038, 13.877], [2.982, 9.322, 11.396], [3.289, 4.582, 14.562], [3.747, 1.818, 17.91], [4.821, 4.7, 15.728]]}, "run_times": ["melt and quench of 2 cells with the learned potential PET-MAD, 64 runs (162 atoms): 2,179 to 6,500 s each on 4 vCPUs (AMD EPYC, Intel Xeon).", "r²SCAN relaxation, 127 runs (162 atoms): 92 to 948 s each on 16 vCPUs (AMD EPYC, Intel Xeon).", "HSE06 single point, 4 runs (162 atoms): 328 to 1,134 s each on 16 vCPUs (AMD EPYC, Intel Xeon)."]}